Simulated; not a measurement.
{"formula": "V2RhGa", "space_group": "I4/mmm", "property": "optical response and colour of a metal", "method": {"name": "r²SCAN", "program": "dft", "known_error": "In our tests on 21 metals, its reflectance near 633 nm missed the measured one by 4 percentage points in the median, but by 19 to 28 in copper, TiN and AuAl₂, and in an earlier test by 38 in VN."}, "notes": ["The spectrum is that of independent particles, without local fields or spin–orbit coupling. The free electrons' damping isn't calculated, but taken as 0.1 eV. The transitions between bands are smeared by 0.1 eV, and their lifetimes, which would smooth peaks and dips, are left out.", "A reflectance is a flat surface's at normal incidence, and the colour is that of its mirror reflection in daylight. They and ε are means over polarisations. The film is free-standing and has that mean ε, and the sunlight is AM1.5G. The sphere is far smaller than the wavelength, and a value for a range is a mean over photon energy.", "These are the figures of the magnetic order that is given, and can change much with that order. The plasma energy and colour can be far off if the moments are false.", "The lowest plasmon is taken as the first energy at which ε₁ rises through zero with an ε₂ under 2, or under 5 if that zero is sharp. The strongest peak of energy loss can lie far higher. Over 8 eV ε₁ often grazes zero, so the plasmon can be many eV wide, and another zero could have counted. Its energy hasn't been tested against measurement.", "The remaining notes are on the crystal's structure and ground state.", "r²SCAN can give a metal moments that are too large, or that the real one lacks, and can choose the wrong order."], "structure": {"cell": {"a": 4.14, "c": 12.553}, "sites": [["V", "4c", 0, 0.5, 0], ["V", "4e", 0, 0, 0.1194], ["Rh", "4d", 0, 0.5, 0.25], ["Ga", "4e", 0, 0, 0.3702]], "relaxed_in": "r²SCAN", "starting_structure": "a calculated one from the Alexandria database"}, "values": {"unscreened_plasma_energy_of_free_electrons_eV": 3.01, "least_unscreened_plasma_energy_over_polarisations_eV": 1.5, "polarisation_of_plasmon_and_onset": "across c", "lowest_plasmon_eV": 17.2, "interband_onset_eV": null, "reflectance_percent": {"450 nm": 59, "550 nm": 59, "633 nm": 61, "650 nm": 60}, "permittivity_at_633_nm": {"ε1": 4.8, "ε2": 35}, "interband_ε2": {"0.5 eV": 36, "0.75 eV": 43, "1 eV": 48, "1.25 eV": 43, "1.5 eV": 36, "2 eV": 34, "3 eV": 20, "5 eV": 11}, "colour_CIELAB": {"L*": 82, "a*": 0, "b*": 1, "C*": 1}, "sunlight_absorbed_by_an_opaque_piece_percent": 39, "daylight_through_a_10_nm_film_percent": 14, "width_of_hyperbolic_range_eV": 0.0, "absorption_of_a_small_sphere_in_water_um2_per_um3": {"400 to 700 nm": 10, "700 to 1350 nm": 3.1}, "mean_interband_ε2_from_800_to_2500_nm": 42}, "ground_state": {"method": "r²SCAN", "program": "dft", "energy_above_hull_meV_per_atom": 8, "magnetic_order": "antiferromagnetic"}, "notes_on_the_results": {"notes": ["The free electrons' plasma energy is 3.01 eV (3.5 across c and 1.5 along c). The plasmon is given for light polarised across c, where the crystal conducts best. That polarisation's ε₁ first rises through zero at 0.41 eV, but with an ε₂ of 54 that is too damped to count as a plasmon. The lowest zero that is sharp, or has little loss, is the plasmon at 17.20 eV.", "Up to 8 eV, the mean ε₂ of the transitions between bands has a local peak of 48 at 1.0 eV. For light polarised across c, the ε₂ of the transitions between bands is already over 1 at 0.3 eV, the lowest energy that is looked at, so no onset is given. A clear window, in which it stays under 1 just above the plasmon, is looked for only where the plasmon lies under 5 eV.", "At 633 nm, depending on the polarisation, it reflects 60% across c and 62% along c, a contrast of 3 points by the unrounded values.", "The absorption of a small sphere of it in water has no strong, clear peak between 0.5 and 5 eV, but rises to 49 μm² per μm³ by 5 eV. The sphere's plasmon needs ε₁ near −3.5 and a small ε₂.", "From 2.21 eV to 2.35 eV, ε₁ is negative for one polarisation and positive for another, and that is the widest of several such stretches. But to count as hyperbolic it has to be larger in size than ε₂ in both, and no such range is 0.05 eV wide. Within that stretch it comes nearest at 2.32 eV, where ε is 1.0 + 28i across c and −1.1 + 32i along c."]}, "run_times": {"this_property": ["r²SCAN single point with independent-particle optics (8 atoms, 800 k-points, 400-point k-mesh for the optics, 123 bands, k·p interpolation between the k-points, spin-polarised): 55 s on 16 vCPUs (AMD EPYC)."]}}